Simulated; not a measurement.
{"formula": "La3ZnAlS7", "space_group": "P6_3", "property": "lattice thermal conductivity", "of": {"temperature_K": 300}, "method": {"name": "the phonons' Boltzmann equation with three-phonon, four-phonon and isotope scattering, and wave-like tunnelling between branches, on forces from r²SCAN", "program": "The DFT code, phono3py 4.13 and FourPhonon 1.3, with our own scripts for the force constants", "known_error": "In our test of r²SCAN near 300 K on 44 crystals that are bonded in three dimensions, it lay typically 13% above single crystals' measured values and 50% above polycrystals', and one in ten was off by a factor of 2."}, "notes": ["The crystal is taken as perfectly ordered, and any mixing of its elements on one kind of site, as in a solid solution, would usually lower the conductivity, and greatly if their masses differ widely.", "The conductivity is a mean over directions, for the perfect lattice as it is at 0 K, whether or not that survives to this temperature.", "The force constants were fitted to the forces in 58 randomly displaced supercells, with Born charges found by perturbation theory with r²SCAN.", "The strongest bonds set the cubic forces' share, which says little of a loosely held atom.", "The carriers' medians are weighted by the heat that each mode carries, and that of the free path needn't be the product of the other two. These medians follow whichever modes still carry the heat, so more scattering can raise them.", "Branches are counted from the lowest at each wavevector.", "The phonons' mesh has 225 wavevectors, and a listed mode's share of the heat is that of all its equivalent wavevectors together. The modes nearest Γ also stand for the longer waves that the mesh misses, so their shares, and those of the lowest frequencies, depend on the mesh.", "Tunnelling between branches is in the conductivity, and is left out of the shares of the heat and of the medians.", "An element's sites are numbered in the order in which the structure lists them.", "Wavevectors q are in the reciprocal axes of the conventional cell.", "The remaining notes are on the crystal's structure and ground state.", "A crystal with this formula and space group has been made, but this one began from another, predicted structure, and needn't have the same arrangement of atoms.", "The gap in r²SCAN is typically 20 to 30% too narrow, by our tests."], "values": {"conductivity_W_per_m_K": 1.8, "conductivity_by_axis_W_per_m_K": {"a": 1.6, "b": 1.6, "c": 2.3}, "isotopically_pure_conductivity_W_per_m_K": 1.8, "conductivity_in_100_nm_grains_W_per_m_K": 1.3, "conductivity_by_axis_within_one_100_nm_grain_W_per_m_K": {"a": 1.1, "b": 1.1, "c": 1.7}, "frequency_below_which_heat_is_carried_in_100_nm_grains_cm-1": {"50%": 45, "90%": 118}, "percent_of_heat_by_the_lowest_three_branches_in_100_nm_grains": 62, "lattice_thermal_diffusivity_mm2_per_s": 1.1, "isochoric_heat_capacity_MJ_per_m3_K": 1.61, "heat_carriers": {"median_free_path_nm": 36, "median_speed_km_per_s": 2.4, "median_lifetime_ps": 13, "percent_of_heat_capacity_that_carries_half_the_heat": 0.53}, "frequency_below_which_heat_is_carried_cm-1": {"50%": 36, "90%": 97}, "percent_of_heat_by_frequency_cm-1": {"0 to 20": 6, "20 to 40": 51, "40 to 60": 19, "60 to 80": 10, "80 to 100": 5, "100 to 120": 3, "120 to 140": 1, "140 to 160": 1, "over 160": 4}, "percent_of_heat_by_branch": {"1": 25, "2": 29, "3": 19, "4": 3, "5": 2, "6": 1, "7 to 72": 20}, "modes_that_carry_the_most_heat": [{"branch": 2, "at": "q = (1/5, 0, 0)", "equivalent_wavevectors": 6, "frequency_cm-1": 22, "speed_km_per_s": 2.7, "lifetime_ps": 42, "percent_of_heat": 7.3}, {"branch": 2, "at": "q = (1/5, 0, 1/9)", "equivalent_wavevectors": 12, "frequency_cm-1": 27, "speed_km_per_s": 2.6, "lifetime_ps": 26, "percent_of_heat": 6.8}, {"branch": 3, "at": "q = (1/5, 0, 0)", "equivalent_wavevectors": 6, "frequency_cm-1": 36, "speed_km_per_s": 4.0, "lifetime_ps": 18, "percent_of_heat": 6.5}, {"branch": 3, "at": "q = (1/5, 0, 1/9)", "equivalent_wavevectors": 12, "frequency_cm-1": 45, "speed_km_per_s": 3.7, "lifetime_ps": 12, "percent_of_heat": 6.2}, {"branch": 1, "at": "q = (1/5, 0, 0)", "equivalent_wavevectors": 6, "frequency_cm-1": 20, "speed_km_per_s": 2.6, "lifetime_ps": 37, "percent_of_heat": 5.9}, {"branch": 1, "at": "q = (1/5, 0, 1/9)", "equivalent_wavevectors": 12, "frequency_cm-1": 21, "speed_km_per_s": 2.1, "lifetime_ps": 28, "percent_of_heat": 4.8}, {"branch": 3, "at": "q = (0, 0, 1/9)", "equivalent_wavevectors": 2, "frequency_cm-1": 25, "speed_km_per_s": 3.9, "lifetime_ps": 41, "percent_of_heat": 4.1}, {"branch": 1, "at": "q = (0, 0, 1/9)", "equivalent_wavevectors": 2, "frequency_cm-1": 16, "speed_km_per_s": 2.7, "lifetime_ps": 67, "percent_of_heat": 3.1}], "heat_capacity_weighted_anharmonic_linewidth_percent_of_frequency": 1.8, "cubic_forces_at_classical_thermal_displacements_percent_of_harmonic": 18, "four_phonon_percent_of_heat_carrying_phonons_scattering": 8, "tunnelling_percent_of_conductivity": 11}, "structure": {"cell": {"a": 10.273, "c": 6.124}, "sites": [["La", "6c", 0.1381, 0.3753, 0], ["Zn", "2a", 0, 0, 0.0659], ["Al", "2b", "1/3", "2/3", 0.419], ["S", "2b", "1/3", "2/3", 0.7825], ["S", "6c", 0.0931, 0.2487, 0.5348], ["S", "6c", 0.1036, 0.5829, 0.2726]], "relaxed_in": "r²SCAN", "starting_structure": "a calculated one from the Alexandria database"}, "ground_state": {"method": "r²SCAN", "program": "dft", "energy_above_hull_meV_per_atom": 7, "magnetic_order": "none"}, "notes_on_the_results": {"notes": ["The conductivity would be 8% higher without four-phonon scattering, and unchanged in the relaxation-time approximation.", "Our own correction for the longest sound waves, which phono3py's mesh samples poorly, gives 17% of the conductivity.", "The grains' walls are taken to scatter every phonon. The conductivity in grains includes 0.20 W/(m K) of tunnelling, which was calculated again with the walls' scattering added to the modes' widths. The values by axis within one grain include tunnelling.", "Tunnelling isn't calculated again for the mean values without four-phonon scattering and with one isotope of each element, but is held at 0.20 W/(m K).", "By the fitted force constants, the lowest optical mode at Γ is 45 cm⁻¹, with 53% of its kinetic energy on Zn, 34% on La and 11% on S; and the lowest mode of the waves that double the cell, at M, is 39 cm⁻¹, with 53% of its kinetic energy on Zn, 27% on La and 19% on S (16% on S2). Under 40 cm⁻¹ the fit can be off by tens of cm⁻¹, and can hide a weak instability. A mode can be low because its atoms are heavy, so these shares needn't show which atom is held most loosely.", "A separate calculation of its harmonic spectrum, by frozen waves, found no imaginary mode at its own wavevectors."]}, "run_times": {"this_property": ["Drawing of randomly displaced supercells: 1 s on 4 vCPUs (AMD EPYC).", "r²SCAN single point, 62 runs: from 11 s (72 atoms, 3 k-points) to 78 s (120 atoms, 9 k-points) on 16 vCPUs, summing to 28 min.", "r²SCAN DFPT permittivity and Born charges with their ground state (24 atoms, 45 k-points, further k-points of its own for the field's response): 27 s on 16 vCPUs (AMD EPYC).", "phono3py and FourPhonon, phonon Boltzmann transport with three-phonon scattering and randomly sampled four-phonon processes, after a fit of force constants to given forces (24 atoms, 225 three-phonon q-points): 4.0 min on 16 vCPUs (AMD EPYC).", "Together these used 8.5 vCPU-hours."]}}